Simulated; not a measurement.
{"step": "SiCl4* → SiCl3* + Cl*", "covered_by": "F*, 25 in the cell, or 16.3 a nm²", "face": "NbSi₂(10-12)", "about": "Part of a network of reactions for the thermal atomic layer deposition of NbSi2 on itself. The slab was cut from the crystal at rev-vdW-DF2's lattice (a = 4.810, c = 6.607 Å), and is 7.6 Å thick, with its lowest 52% of atoms held and Si outermost. In rev-vdW-DF2 it had the lowest surface energy, by only 1 to 3%, of 24 endings of 6 low-index faces that aren't polar, each in its smallest cell, at chemical potentials midway between those of the film's equilibria with its two neighbouring solids. In rev-vdW-DF2's tests of this slab with Cl, CO and an adatom, a finer k-mesh than the energies' moved an energy of adsorption by up to 0.006 eV (0.5%), a wider cell (where the site was the same) by 0.01 eV (1.0%), and more held layers by 0.03 eV (2.5%), where the percentages are of those energies' mean size.", "method": "Plane-wave PAW DFT in our DFT code. rev-vdW-DF2 made the structures and vibrations, from starts that learned potentials proposed, and r²SCAN+rVV10, optB88-vdW and RPBE are single points on those structures. optB88-vdW is close kin to rev-vdW-DF2, so their agreement shows little. RPBE has no dispersion, so it binds large fragments too weakly, to the slab and to each other. A star marks what is adsorbed. Energies are electronic, with no zero-point energy unless they say so. PET-MAD ran with D3 dispersion. The slab is Nb27Si60, with its lowest 45 atoms held, in a cell of 1.53 nm² by 27.5 Å, with a dipole correction. Its k-mesh is 2×2 shifted for structures and 3×3 shifted for energies, which are extrapolated from a Gaussian smearing of 0.2 eV. Each energy had a search for lower electronic states. rev-vdW-DF2's also tested for a magnet, and the other methods have spin only where it found one. In a bond or a structure the slab's atoms are marked (s) and the layer's (l), and z is from the slab's highest atom under the layer alone. Atoms count as bonded within 1.22 times the sum of their covalent radii plus 0.1 Å, and hollows of different stacking aren't told apart. Wavenumbers are with the slab held still, so by the reduced mass the stretch of a bond to one of its atoms is too low, by up to about half where that atom is much the lighter. The layer is held still too, so the stretch of a heavy atom's bond to one of its light atoms can be several times too low. The layer's copies are spectators, and whatever the equation names is added to them. Every structure has that same count, which stay whole on the slab but are arranged anew, and its energy is taken against the layer alone, as its own search arranged it, which needn't be the lowest way. What is added can squeeze the spectators into the rest of a small cell, which can cost more than on a wide face at this coverage. Only a metal atom that is added, bare or in a complex, may bond to spectators, and not if one of its ligands is their like. Any other bond to one counts as another species, and so as another step. Whether such a layer would form, or last at a process's temperature, isn't tested here. Each reactant and product is at its lowest found, in a cell of its own with the whole layer. But SiCl4* was sought by landing the free molecule, so a lower form may lie behind a barrier. A path may pass through such a form, and the values still count from the given one.", "the_layer_alone_in_rev-vdW-DF2": {"copies_by_their_bonds": {"F to 1 Si": 13, "F to 1 Nb and 1 Si": 10, "F to 2 Nb and 1 Si": 2}, "copies_under_a_slab_atom": 3, "it_rebuilds_the_face": "It moves atoms of the slab by up to about 1.6 Å."}, "search": "The learned potential PET-MAD began 36 scans and 80 guesses with the bonds half made, tried tops in 144 further arrangements of the spectators, and refined the lowest. DFT tried 1 of its lowest paths, and a lower one may exist. Moves between sites, of the spectators too, are taken to be faster than the step.", "known_errors": ["Against 15 barriers of small molecules on Ru, Rh, Ir and NiAl, derived from measurements (three are those of functionals that match molecular beams, one of them RPBE), the mean absolute error was 0.41 eV (46% of the mean size) in rev-vdW-DF2, 0.50 (55%) in r²SCAN+rVV10, 0.35 (39%) in optB88-vdW and 0.16 (18%) in RPBE. On average rev-vdW-DF2 put the 7 from the gas 0.56 eV (77%) too low, the 5 splittings on the surface 0.29 eV (31%) too low and the 3 recombinations 0.28 eV (22%) too high. In rev-vdW-DF2, 29 differences between them of over 0.2 eV (0.87 on average) were 58% off, and 86% had the right sign. So rev-vdW-DF2 missed our pass mark (0.2 eV and 25%, with differences under 50% off and 85% right in sign). RPBE met it. Trends between faces are barely tested. No measured case had a halogen, a precursor or a large ligand, or was on Mo or a silicide.", "That check is of clean faces. Among spectators only two values were checked, water's binding among O on Ru and CO's barrier to burning among O on Rh (with 0.44 of a layer, against the measured 0.5), and the mean absolute error was 0.18 eV (20% of the mean size) in rev-vdW-DF2, 0.33 (37%) in r²SCAN+rVV10, 0.18 (21%) in optB88-vdW and 0.27 (30%) in RPBE. These are too few for a pass.", "A lower arrangement may exist. A fragment that is no step's reactant has seldom had such a start.", "Of 161 random states and tops on covered faces, a search twice as long from another seed found one lower by over 0.1 eV for 29 (18%), by 1.12 eV at most, and only a higher one for 25. It found one for 1 of the 2 that had none.", "In 14 random cases with no spin in the narrower cells, VASP's r²SCAN+rVV10 gave the saddles' heights over their two ends within 0.008 eV of this program's on average (1.0% of their mean size), and 0.04 eV at worst."], "outcome": "The top is a saddle that was converged on DFT's forces, with a negative curvature along its mode. DFT relaxations from its two sides gave the structures before and after it. Those could stop at 0.05 eV/Å, so either may be a shelf and no true minimum.", "top_above_the_reactants_eV": {"covered": {"r²SCAN+rVV10": 3.53, "optB88-vdW": 3.26, "RPBE": 4.55}, "clean": {"rev-vdW-DF2": 0.45, "r²SCAN+rVV10": 0.53, "optB88-vdW": 0.5, "RPBE": 0.76}}, "top_above_the_free_molecule_eV": {"covered": {"r²SCAN+rVV10": 3.17, "optB88-vdW": 2.79, "RPBE": 4.7, "signs": "agree"}, "clean": {"rev-vdW-DF2": 0.04, "r²SCAN+rVV10": 0.12, "optB88-vdW": -0.02, "RPBE": 0.98}}, "rise_of_the_top_from_the_clean_face_eV": {"r²SCAN+rVV10": 3.05, "optB88-vdW": 2.81, "RPBE": 3.72, "signs": "agree"}, "rates": {"about": "By transition-state theory, at kT/h over the highest in free energy of the top and the two sides, with no tunnelling, diffusion or count of equivalent paths. Where two fragments meet, a constant is per site, and is to be multiplied by both coverages. The adsorbate's atoms vibrate harmonically on a rigid slab, with imaginary modes and those under 50 cm⁻¹ raised to that, which understates the entropy of what is loosely bound. They leave out the layer's own vibrations and the entropy of its arrangements. The products apart have no energy here, so no rise to them is counted.", "°C": [200, 300, 400], "forward": {"rev-vdW-DF2_zero_point_change_to_the_top_eV": -0.01, "rev-vdW-DF2_prefactor_over_the_top_at_300_°C_per_s": "2.9e+11", "log10_rate_constant_per_s": {"rev-vdW-DF2": [-24.3, -18.1, -13.7], "r²SCAN+rVV10": [-26.0, -19.5, -14.9], "optB88-vdW": [-23.1, -17.0, -12.8], "RPBE": [-36.8, -28.4, -22.5], "range": [13.7, 11.4, 9.7], "range_without_RPBE": [2.9, 2.5, 2.1]}}, "from_the_gas": {"about": "Of an ideal gas that is trapped at every collision, and then either leaves or takes this step, on 15 sites a nm². It assumes a free way to where the path begins, which may be a ready hole in the layer, so the real chance may be orders of magnitude lower.", "collisions_per_site_and_s_at_10_Pa": [6200.0, 5600.0, 5200.0], "log10_chance_per_collision_if_the_way_in_is_free": {"rev-vdW-DF2": [-37.4, -31.5, -27.3], "r²SCAN+rVV10": [-38.5, -32.4, -28.1], "optB88-vdW": [-34.5, -29.1, -25.3], "RPBE": [-54.8, -45.9, -39.6], "range": [20.3, 16.8, 14.3], "range_without_RPBE": [4.0, 3.3, 2.8]}}}, "in_rev-vdW-DF2": {"apart": {"SiCl4*": "it lies clear of the slab", "Cl*": "Cl to 1 Si"}, "along_the_path": {"before": {"eV_against_the_top_on_the_structures_mesh": -2.29, "parting_Si2–Cl5_Å": 2.05, "bonded": "it lies clear of the slab"}, "top": {"eV_against_the_top_on_the_structures_mesh": 0.0, "parting_Si2–Cl5_Å": 2.42, "bonded": "Si to 1 Si; Cl to 1 Si"}, "after": {"eV_against_the_top_on_the_structures_mesh": -1.65, "parting_Si2–Cl5_Å": 3.3, "bonded": "Si to 1 Si; Cl to 1 Si"}}, "at_the_top": {"bonds_to_the_slab_Å": {"Si2–Si(s)": [2.76], "Cl5–Si(s)": [2.28]}, "own_bonds_Å": {"Cl1–Si2": 2.06, "Si2–Cl3": 2.05, "Si2–Cl4": 2.05, "Si2–Cl5": 2.42}, "bader_charge_e": -0.24, "bader_charges_e": {"Cl1": -0.65, "Si2": 2.39, "Cl3": -0.68, "Cl4": -0.68, "Cl5": -0.61}, "work_function_eV": {"the_layer_alone": 6.32, "with_it": 6.39}, "wavenumbers_cm-1": "68i 48 68 72 84 103 142 185 194 210 237 268 431 530 571", "to_the_nearest_spectators_Å": ["Cl5–F(l) 2.67", "Cl1–F(l) 2.79", "Cl5–F(l) 2.81"], "structure_Å": "Cl1 0.00 0.00 1.95; Si2 -2.00 -0.44 2.13; Cl3 -2.75 1.21 3.09; Cl4 -2.02 -2.10 3.33; Cl5 -4.23 -0.99 1.36; Si(s) -2.88 -0.71 -0.47; F(l) -6.59 -1.28 0.15; F(l) 2.19 -0.24 0.24; F(l) -5.49 0.95 -0.24"}}, "notes": ["In RPBE the reactant lies above the free molecule at this structure, so barriers and rates from that state mean little there."], "doubts": ["Some of these results are doubtful; see the notes after them."], "notes_on_the_results": {"doubts": ["SiCl4*, with the layer, moves an atom of the slab by about 2.16 Å, so it doesn't simply lie on the face as that was cut.", "Cl*, with the layer, moves an atom of the slab by about 1.63 Å, so it doesn't simply lie on the face as that was cut.", "The top, with the layer, moves an atom of the slab by about 1.54 Å, so it doesn't simply lie on the face as that was cut."]}, "run_times": ["a search for a fragment's layers with the learned potential PET-MAD (123 atoms): 4,929 s on 16 vCPUs (AMD EPYC).", "anneals by molecular dynamics, and relaxations with a learned potential, and not DFT (112 atoms): 161 s on one shared H100.", "relaxations with a learned potential, and not DFT (112 atoms): 2 s on one shared H100.", "rev-vdW-DF2 relaxation of a slab in our DFT code, 5 runs (112 atoms): 68 to 281 s each on 16 vCPUs (AMD EPYC, Intel Xeon).", "rev-vdW-DF2 single point on a slab in our DFT code, with a search for lower electronic states, 4 runs (112 to 117 atoms): 45 to 560 s each on 16 vCPUs (AMD EPYC, Intel Xeon).", "a search for a fragment's poses with the learned potential PET-MAD (92 atoms): 521 s on 16 vCPUs (AMD EPYC).", "a search for a step's saddles with the learned potential PET-MAD, 2 runs (92 to 117 atoms): 1,234 to 5,197 s each on 16 vCPUs (AMD EPYC, Intel Xeon).", "a search for a fragment's poses among spectators with the learned potential PET-MAD (117 atoms): 1,442 s on 16 vCPUs (Intel Xeon).", "rev-vdW-DF2 search for a saddle and its ends in our DFT code, with the learned potential PET-MAD choosing the steps (117 atoms): 1,304 s on 16 vCPUs (Intel Xeon).", "r²SCAN+rVV10 single point on a slab in our DFT code, with a search for lower electronic states, 2 runs (112 to 117 atoms): 152 to 181 s each on 16 vCPUs (AMD EPYC).", "optB88-vdW single point on a slab in our DFT code, with a search for lower electronic states, 2 runs (112 to 117 atoms): 56 to 237 s each on 16 vCPUs (AMD EPYC, Intel Xeon).", "RPBE single point on a slab in our DFT code, with a search for lower electronic states, 2 runs (112 to 117 atoms): 42 to 104 s each on 16 vCPUs (AMD EPYC, Intel Xeon).", "rev-vdW-DF2 force constants of an adsorbate by finite differences in our DFT code (117 atoms): 541 s on 16 vCPUs (AMD EPYC)."]}